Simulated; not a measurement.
{"series": "on AlN(10-10), with one NH₂ on each top Al and one H on each top N: first AlMe₂(OiPr) monomer binds at N–H and loses Me as CH₄; and in this step an H atom takes the grafted group's L, as HL", "what_changes": "which ligand L reacts", "about": "These values are gathered from the members' own records, and the series may have further members that aren't given here. A pair of members is compared in the methods that have both. The methods disagree on it if two put it in opposite orders, each by more than any stated margin, and it's otherwise too close to tell if one is within that margin. Signs are counted likewise. A percentage is null where the mean size is within the margin. Agreement between methods doesn't show that they're right.", "quantities": [{"quantity": "the barrier from the lowest earlier minimum on the surface to the saddle, in eV", "methods_and_checks": ["Plane-wave PAW DFT on slabs in the DFT code, with no zero-point terms. A learned potential proposed the structures, r²SCAN+rVV10 converged them, and any other method is a single point on those. This sort of step hasn't been checked against measurements. Where 17 of our saddles' energies from the gas were set against experiments, mostly for small molecules on silicon and metals, r²SCAN+rVV10 was off by 0.38 eV on average (70% of their mean size), and too low in 16. On the same structures the error was 0.30 eV (55%) in rev-vdW-DF2, 0.28 eV (51%) in RPBE. RPBE has no dispersion term, so can put a state that dispersion binds, as it does a large adsorbed molecule, far too high. The methods' agreement is therefore also counted without it."], "members": [{"member": "Me", "r²SCAN+rVV10": 0.9, "HSE06-D3(BJ)": 0.94, "rev-vdW-DF2": 0.82, "RPBE": 0.84}, {"member": "OiPr", "note": "Its radical was aimed by rule.", "r²SCAN+rVV10": 0.65, "HSE06-D3(BJ)": 0.68, "rev-vdW-DF2": 0.51, "RPBE": 0.38}], "agreement": {"margin": 0.03, "all methods but RPBE": {"on_each_member's_sign": {"agree": 2, "disagree": 0}, "on_each_pair's_order": {"agree": 1, "disagree": 0}}, "all methods": {"on_each_member's_sign": {"agree": 2, "disagree": 0}, "on_each_pair's_order": {"agree": 1, "disagree": 0}}, "HSE06-D3(BJ) against r²SCAN+rVV10": {"on_each_member's_sign": {"agree": 2, "disagree": 0}, "on_each_pair's_order": {"agree": 1, "disagree": 0}, "mean_difference": 0.035, "mean_absolute_difference_as_percent_of_the_mean_size": 4.5, "mean_absolute_difference_in_changes_between_members_as_percent_of_their_mean_size": 4.0}, "rev-vdW-DF2 against r²SCAN+rVV10": {"on_each_member's_sign": {"agree": 2, "disagree": 0}, "on_each_pair's_order": {"agree": 1, "disagree": 0}, "mean_difference": -0.11, "mean_absolute_difference_as_percent_of_the_mean_size": 14.2, "mean_absolute_difference_in_changes_between_members_as_percent_of_their_mean_size": 24.0}, "RPBE against r²SCAN+rVV10": {"on_each_member's_sign": {"agree": 2, "disagree": 0}, "on_each_pair's_order": {"agree": 1, "disagree": 0}, "mean_difference": -0.165, "mean_absolute_difference_as_percent_of_the_mean_size": 21.3, "mean_absolute_difference_in_changes_between_members_as_percent_of_their_mean_size": 84.0}}}, {"quantity": "the largest rise on the whole way from the reactants to the products, any desorption included, in eV", "methods_and_checks": ["Plane-wave PAW DFT on slabs in the DFT code, with no zero-point terms. A learned potential proposed the structures, r²SCAN+rVV10 converged them, and any other method is a single point on those. This sort of step hasn't been checked against measurements. Where 17 of our saddles' energies from the gas were set against experiments, mostly for small molecules on silicon and metals, r²SCAN+rVV10 was off by 0.38 eV on average (70% of their mean size), and too low in 16. On the same structures the error was 0.30 eV (55%) in rev-vdW-DF2, 0.28 eV (51%) in RPBE. RPBE has no dispersion term, so can put a state that dispersion binds, as it does a large adsorbed molecule, far too high. The methods' agreement is therefore also counted without it."], "members": [{"member": "Me", "r²SCAN+rVV10": 0.9, "HSE06-D3(BJ)": 0.94, "rev-vdW-DF2": 0.82, "RPBE": 0.84}, {"member": "OiPr", "note": "Its radical was aimed by rule.", "r²SCAN+rVV10": 0.97, "HSE06-D3(BJ)": 0.82, "rev-vdW-DF2": 0.77, "RPBE": 0.38}], "agreement": {"margin": 0.03, "all methods but RPBE": {"on_each_member's_sign": {"agree": 2, "disagree": 0}, "on_each_pair's_order": {"agree": 0, "disagree": 1}}, "all methods": {"on_each_member's_sign": {"agree": 2, "disagree": 0}, "on_each_pair's_order": {"agree": 0, "disagree": 1}}, "HSE06-D3(BJ) against r²SCAN+rVV10": {"on_each_member's_sign": {"agree": 2, "disagree": 0}, "on_each_pair's_order": {"agree": 0, "disagree": 1}, "mean_difference": -0.055, "mean_absolute_difference_as_percent_of_the_mean_size": 10.2, "mean_absolute_difference_in_changes_between_members_as_percent_of_their_mean_size": 271.4}, "rev-vdW-DF2 against r²SCAN+rVV10": {"on_each_member's_sign": {"agree": 2, "disagree": 0}, "on_each_pair's_order": {"agree": 0, "disagree": 1}, "mean_difference": -0.14, "mean_absolute_difference_as_percent_of_the_mean_size": 15.0, "mean_absolute_difference_in_changes_between_members_as_percent_of_their_mean_size": 171.4}, "RPBE against r²SCAN+rVV10": {"on_each_member's_sign": {"agree": 2, "disagree": 0}, "on_each_pair's_order": {"agree": 0, "disagree": 1}, "mean_difference": -0.325, "mean_absolute_difference_as_percent_of_the_mean_size": 34.8, "mean_absolute_difference_in_changes_between_members_as_percent_of_their_mean_size": 757.1}}}, {"quantity": "the saddle's energy from the gas, in eV", "methods_and_checks": ["Plane-wave PAW DFT on slabs in the DFT code, with no zero-point terms. A learned potential proposed the structures, r²SCAN+rVV10 converged them, and any other method is a single point on those. This sort of step hasn't been checked against measurements. Where 17 of our saddles' energies from the gas were set against experiments, mostly for small molecules on silicon and metals, r²SCAN+rVV10 was off by 0.38 eV on average (70% of their mean size), and too low in 16. On the same structures the error was 0.30 eV (55%) in rev-vdW-DF2, 0.28 eV (51%) in RPBE. RPBE has no dispersion term, so can put a state that dispersion binds, as it does a large adsorbed molecule, far too high. The methods' agreement is therefore also counted without it."], "members": [{"member": "Me", "r²SCAN+rVV10": 0.64, "HSE06-D3(BJ)": 0.82, "rev-vdW-DF2": 0.5, "RPBE": 0.8}, {"member": "OiPr", "note": "Its radical was aimed by rule.", "r²SCAN+rVV10": 0.36, "HSE06-D3(BJ)": 0.54, "rev-vdW-DF2": 0.17, "RPBE": 0.35}], "agreement": {"margin": 0.03, "all methods but RPBE": {"on_each_member's_sign": {"agree": 2, "disagree": 0}, "on_each_pair's_order": {"agree": 1, "disagree": 0}}, "all methods": {"on_each_member's_sign": {"agree": 2, "disagree": 0}, "on_each_pair's_order": {"agree": 1, "disagree": 0}}, "HSE06-D3(BJ) against r²SCAN+rVV10": {"on_each_member's_sign": {"agree": 2, "disagree": 0}, "on_each_pair's_order": {"agree": 1, "disagree": 0}, "mean_difference": 0.18, "mean_absolute_difference_as_percent_of_the_mean_size": 36.0, "mean_absolute_difference_in_changes_between_members_as_percent_of_their_mean_size": 0.0}, "rev-vdW-DF2 against r²SCAN+rVV10": {"on_each_member's_sign": {"agree": 2, "disagree": 0}, "on_each_pair's_order": {"agree": 1, "disagree": 0}, "mean_difference": -0.165, "mean_absolute_difference_as_percent_of_the_mean_size": 33.0, "mean_absolute_difference_in_changes_between_members_as_percent_of_their_mean_size": 17.9}, "RPBE against r²SCAN+rVV10": {"on_each_member's_sign": {"agree": 2, "disagree": 0}, "on_each_pair's_order": {"agree": 1, "disagree": 0}, "mean_difference": 0.075, "mean_absolute_difference_as_percent_of_the_mean_size": 17.0, "mean_absolute_difference_in_changes_between_members_as_percent_of_their_mean_size": 60.7}}}, {"quantity": "the adsorption energy, in eV", "methods_and_checks": ["Plane-wave PAW DFT on slabs in the DFT code, with no zero-point terms. A learned potential proposed the structures, r²SCAN+rVV10 converged them, and any other method is a single point on those. This sort of step hasn't been checked against measurements. Where 17 of our saddles' energies from the gas were set against experiments, mostly for small molecules on silicon and metals, r²SCAN+rVV10 was off by 0.38 eV on average (70% of their mean size), and too low in 16. On the same structures the error was 0.30 eV (55%) in rev-vdW-DF2, 0.28 eV (51%) in RPBE. RPBE has no dispersion term, so can put a state that dispersion binds, as it does a large adsorbed molecule, far too high. The methods' agreement is therefore also counted without it."], "members": [{"member": "Me", "r²SCAN+rVV10": -0.26, "HSE06-D3(BJ)": -0.12, "rev-vdW-DF2": -0.33, "RPBE": -0.04}, {"member": "OiPr", "note": "Its radical was aimed by rule.", "r²SCAN+rVV10": -0.29, "HSE06-D3(BJ)": -0.14, "rev-vdW-DF2": -0.34, "RPBE": -0.03}], "agreement": {"margin": 0.03, "all methods but RPBE": {"on_each_member's_sign": {"agree": 2, "disagree": 0}, "on_each_pair's_order": {"agree": 0, "disagree": 0, "too_close_to_tell": 1}}, "all methods": {"on_each_member's_sign": {"agree": 1, "disagree": 0, "too_close_to_tell": 1}, "on_each_pair's_order": {"agree": 0, "disagree": 0, "too_close_to_tell": 1}}, "HSE06-D3(BJ) against r²SCAN+rVV10": {"on_each_member's_sign": {"agree": 2, "disagree": 0}, "on_each_pair's_order": {"agree": 0, "disagree": 0, "too_close_to_tell": 1}, "mean_difference": 0.145, "mean_absolute_difference_as_percent_of_the_mean_size": 52.7, "mean_absolute_difference_in_changes_between_members_as_percent_of_their_mean_size": null}, "rev-vdW-DF2 against r²SCAN+rVV10": {"on_each_member's_sign": {"agree": 2, "disagree": 0}, "on_each_pair's_order": {"agree": 0, "disagree": 0, "too_close_to_tell": 1}, "mean_difference": -0.06, "mean_absolute_difference_as_percent_of_the_mean_size": 21.8, "mean_absolute_difference_in_changes_between_members_as_percent_of_their_mean_size": null}, "RPBE against r²SCAN+rVV10": {"on_each_member's_sign": {"agree": 1, "disagree": 0, "too_close_to_tell": 1}, "on_each_pair's_order": {"agree": 0, "disagree": 0, "too_close_to_tell": 1}, "mean_difference": 0.24, "mean_absolute_difference_as_percent_of_the_mean_size": 87.3, "mean_absolute_difference_in_changes_between_members_as_percent_of_their_mean_size": null}}}, {"quantity": "the reaction energy, in eV", "methods_and_checks": ["Plane-wave PAW DFT on slabs in the DFT code, with no zero-point terms. A learned potential proposed the structures, r²SCAN+rVV10 converged them, and any other method is a single point on those. This sort of step hasn't been checked against measurements. Where 17 of our saddles' energies from the gas were set against experiments, mostly for small molecules on silicon and metals, r²SCAN+rVV10 was off by 0.38 eV on average (70% of their mean size), and too low in 16. On the same structures the error was 0.30 eV (55%) in rev-vdW-DF2, 0.28 eV (51%) in RPBE. RPBE has no dispersion term, so can put a state that dispersion binds, as it does a large adsorbed molecule, far too high. The methods' agreement is therefore also counted without it."], "members": [{"member": "Me", "r²SCAN+rVV10": -1.25, "HSE06-D3(BJ)": -1.12, "rev-vdW-DF2": -1.4, "RPBE": -1.77}, {"member": "OiPr", "note": "Its radical was aimed by rule.", "r²SCAN+rVV10": 0.69, "HSE06-D3(BJ)": 0.67, "rev-vdW-DF2": 0.43, "RPBE": -0.37}], "agreement": {"margin": 0.03, "all methods but RPBE": {"on_each_member's_sign": {"agree": 2, "disagree": 0}, "on_each_pair's_order": {"agree": 1, "disagree": 0}}, "all methods": {"on_each_member's_sign": {"agree": 1, "disagree": 1}, "on_each_pair's_order": {"agree": 1, "disagree": 0}}, "HSE06-D3(BJ) against r²SCAN+rVV10": {"on_each_member's_sign": {"agree": 2, "disagree": 0}, "on_each_pair's_order": {"agree": 1, "disagree": 0}, "mean_difference": 0.055, "mean_absolute_difference_as_percent_of_the_mean_size": 7.7, "mean_absolute_difference_in_changes_between_members_as_percent_of_their_mean_size": 7.7}, "rev-vdW-DF2 against r²SCAN+rVV10": {"on_each_member's_sign": {"agree": 2, "disagree": 0}, "on_each_pair's_order": {"agree": 1, "disagree": 0}, "mean_difference": -0.205, "mean_absolute_difference_as_percent_of_the_mean_size": 21.1, "mean_absolute_difference_in_changes_between_members_as_percent_of_their_mean_size": 5.7}, "RPBE against r²SCAN+rVV10": {"on_each_member's_sign": {"agree": 1, "disagree": 1}, "on_each_pair's_order": {"agree": 1, "disagree": 0}, "mean_difference": -0.79, "mean_absolute_difference_as_percent_of_the_mean_size": 81.4, "mean_absolute_difference_in_changes_between_members_as_percent_of_their_mean_size": 27.8}}}]}